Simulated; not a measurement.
{"formula": "CaTe3O8", "space_group": "C2/c", "property": "point defect", "of": {"defect": "Ca vacancy"}, "method": {"name": "HSE06 supercell at one k-point, with the atoms held where r²SCAN left them after a search in PBEsol, and corrected for its size", "program": "VASP 6.6.1, with our DFT code for the band gap and the permittivities, and pydefect 0.10.1 for the correction", "known_error": "This sort of defect wasn't checked systematically, but donors' levels deeper than 0.1 eV were 0.3 eV from measured ones on average, and anion vacancies' 0.5 eV."}, "notes": ["Charges from +2 to −2 were calculated, in a supercell of 72 atoms whose images lie 10.0 Å apart. There, at one mean-value k-point, away from Γ, VASP relaxed 16 defect structures with PBEsol, and then, with r²SCAN, the best at each charge that the defect held. A relaxation stops, often at its first step in the second functional, once it is predicted to gain under 4 meV more in the first or 8 meV in the second, and that gain is counted. One that runs out of steps may have up to 50 meV left. The size correction (after Kumagai and Oba) uses a static permittivity of 12 to 32 by axis.", "Only the nearest neighbours are listed, so longer bonds may be left out.", "The remaining notes are on the crystal's structure and ground state.", "The gap in r²SCAN is typically 20 to 30% too narrow, by our tests."], "caution": "Some of these results are doubtful; see the notes after them.", "structure": {"cell": {"a": 12.58, "b": 5.693, "c": 10.031, "beta": 115.74}, "sites": [["Ca", "4e", 0, 0.4382, 0.25], ["Te", "4a", 0, 0, 0], ["Te", "8f", 0.2161, 0.0881, 0.858], ["O", "8f", 0.0804, 0.2181, 0.6619], ["O", "8f", 0.0989, 0.2415, 0.118], ["O", "8f", 0.1047, 0.0917, 0.4078], ["O", "8f", 0.1842, 0.3954, 0.9104]], "relaxed_in": "r²SCAN", "starting_structure": "a measured one from the Crystallography Open Database"}, "values": {"host_band_gap_eV": 3.7, "stable_charges": null, "transition_levels": [{"charges": "+2/-2", "above_valence_band_eV": null, "below_conduction_band_eV": null}]}, "ground_state": {"method": "r²SCAN", "program": "our DFT code", "energy_above_hull_meV_per_atom": 0, "magnetic_order": "none"}, "notes_on_the_results": {"notes": ["VASP then ran HSE06 on four of the defect's structures and on the perfect cell, with the atoms held. Those are the states that were stable in r²SCAN or might become so, and the hybrid hasn't tested any other charge. The valence-band top is the perfect cell's highest level, moved by r²SCAN's step from its k-point to the true top, and the gap of 3.7 eV is HSE06's by our DFT code. These values leave out spin–orbit coupling, which narrows the ground state's gap by 0.04 eV.", "As the Fermi level rises through the gap, the defect's charge seems to go from +2 to −2. (+2/−2) isn't settled: at a charge of −1, its hole might trap itself in so polar a crystal, and no distortion that would trap it was calculated. Whatever that state's energy, the charges 0 and −2 cross 0.70 eV above the valence-band top and 2.99 eV below the conduction-band bottom. The charge of +2 may not be stable at all, since the state at a charge of −1 may lie lower.", "Counting from the valence-band top, the study from r²SCAN's energies, in the same gap, has (+2/−2) unsettled at 0.84 eV.", "At a charge of −2, its 8 nearest O (at first 2.37 to 2.53 Å away) move about 0.1 Å outwards. At a charge of +2, one O atom nearby moves 1.6 Å, and then has 1 O at 1.45 Å, while one other O atom moves 1.3 Å, and 5 atoms have between them formed 1 O–O bond of 1.45 Å and 2 O–Te bonds of 2.02 to 2.37 Å.", "These further numbers aren't settled. By HSE06's own states, at +2, +1, 0 and −2, (+2/−2) lies 0.89 eV above the valence-band top.", "The study in r²SCAN has these doubts, which the hybrid hasn't tested. Two or more of the vacancy's holes can bond the anions around it in many ways, and the search began from few of those. In our tests on cations' vacancies a wider one lowered some states by over 1 eV, and changed the stable charges of 25 of 38, mostly by adding a positive one low in the gap. So at the charges that hold that many holes the energy may be too high, and a stable charge or a level may be missing or wrong.", "HSE06 often makes so wide a gap too narrow, by a few tenths of an eV or, in the widest, by over 2 eV, so levels may lie further from one edge or both than is given, and one just inside the true gap may be missed.", "The remaining notes are on the crystal's structure and ground state.", "An estimate puts this formula's other structure higher. It rests on a stored DFT result in our DFT code's r²SCAN+rVV10, shifted by a fit to the scale of our DFT code's r²SCAN. Only the shift depends on a structure that a learned potential relaxed."]}, "run_times": {"this_property": ["Our DFT code, r²SCAN single point (24 atoms, 30 k-points): 16 s on 4 vCPUs (Intel Xeon).", "Our DFT code, HSE06 single point with band energies (24 atoms, 30 k-points, bands at 7 k-points): 4.0 min on 16 vCPUs (AMD EPYC).", "Our DFT code, r²SCAN single point with band energies (24 atoms, 60 k-points, bands at 4 k-points): 22 s on 4 vCPUs (AMD EPYC).", "Our DFT code, r²SCAN DFPT Γ-point phonons, permittivity and Born charges with their ground state (24 atoms, 30 k-points, further k-points of its own for the field's response): 2.4 min on 4 vCPUs (Intel Xeon 6975P-C).", "pydefect, finite-size charge corrections, 20 runs: 2 to 5 s each on 4 vCPUs, summing to 49 s.", "Its runs, timed or not, include those on the perfect crystal, and the semilocal search for the defect's structures."]}}